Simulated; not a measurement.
{"formula": "N2S3O2", "space_group": "C2/c", "property": "relaxed structure and formation energy", "method": {"name": "r²SCAN+rVV10", "program": "dft", "known_error": "On crystals of molecules or chains in our tests, it missed measured formation enthalpies by 0.07 eV per atom and volumes by 3% on average. Its competing phases and elements may have used any of our builds. Put on one zero, their energies agreed within 0.13 meV per atom in nine of ten, but about one magnetic run in fifty ended in another state."}, "notes": ["The hull is built from a list of measured and predicted phases of these elements, in the same method. Most of those were relaxed by a learned potential and then loosely by DFT, which in a few left the potential's cell as it was.", "The cohesive energy is relative to free atoms, and not to free molecules.", "A label such as S1 counts that element's sites, in the structure's order."], "caution": "Some of these results are doubtful; see the notes after them.", "values": {"formation_energy_eV_per_atom": -0.161, "energy_above_hull_meV_per_atom": 309, "cohesive_energy_eV_per_atom": 3.66, "band_gap_eV": 1.51, "gap_is_direct": false, "least_direct_gap_eV": 1.67, "density_g_per_cm3": 2.23, "volume_Å3_per_atom": 16.58, "magnetic_order": "none", "dimensions_of_bonding": 0, "is_polar": false, "nearest_neighbours_Å": {"S–O": 1.47, "N–S": 1.54}, "neighbours": {"N": "2 S at 1.54 and 1.64 Å (124° apart)", "S1": "2 N at 1.64 Å (99° apart)", "S2": "1 O at 1.47 Å and 1 N at 1.54 Å (O–S–N 117°)", "O": "1 S at 1.47 Å"}, "lowest_mixture_of_other_formulas": [{"formula": "SO2", "space_group": "Aea2", "share_of_atoms": 0.429, "formation_energy_eV_per_atom": -1.067, "structure_is_from": "the Materials Project"}, {"formula": "N2", "space_group": "P4_2/mnm", "share_of_atoms": 0.286, "formation_energy_eV_per_atom": -0.047, "structure_is_from": "the Materials Project"}, {"formula": "S", "share_of_atoms": 0.286}], "energy_above_that_mixture_meV_per_atom": 309}, "structure": {"cell": {"a": 16.301, "b": 4.502, "c": 6.375, "beta": 97.16}, "sites": [["N", "8f", 0.0703, 0.1387, 0.1924], ["S", "4e", 0, 0.3746, 0.25], ["S", "8f", 0.1552, 0.2304, 0.1299], ["O", "8f", 0.1721, 0.4493, 0.6215]], "relaxed_in": "r²SCAN+rVV10", "before_relaxation": {"source": "a measured one from the Crystallography Open Database", "space_group": "C2/c", "cell": {"a": 16.329, "b": 4.518, "c": 6.629, "beta": 97.31}, "sites": [["N", "8f", 0.0696, 0.137, 0.1926], ["S", "4e", 0, 0.3795, 0.25], ["S", "8f", 0.1538, 0.2247, 0.1316], ["O", "8f", 0.1727, 0.4588, 0.6234]]}}, "measured": ["Measured at an unlisted temperature: a = 16.329 Å, b = 4.518 Å, c = 6.629 Å and β = 97.31° (Steudel et al., Zeitschrift für Naturforschung B 35, 792, 1980; COD 7221380). The relaxed volume is 4.3% smaller. In the measured cell, the relaxed fractional coordinates put every atom within 0.05 Å of its measured place."], "notes_on_the_results": {"notes": ["DFT reaches this structure both by itself and after a learned potential has taken the relaxation's first steps. No distortion of lower symmetry was looked for, except any that an order of spins or orbitals brings, so the crystal may be unstable against one.", "The strongest bonds, judged by their lengths, form separate N₂S₃O₂ groups, and the shortest contact between those is S–O at 3.07 Å.", "The formation energy is relative to N₂ molecules, orthorhombic S₈ and O₂ molecules.", "Learned potentials relaxed some other structures of this formula and put them higher, and DFT didn't calculate them, so one may still be lower.", "No moments survive from a start with parallel spins.", "The band gap is indirect, from the zone-boundary point k = (1, 0, 0) to a point near k = (0.98, 0.42, 0.01). The least direct gap lies at the zone-boundary point k = (1, 0, 0). Here k is in the reciprocal axes of the conventional cell.", "In our tests on crystals of molecules, so narrow a gap in r²SCAN+rVV10 was typically 25 to 40% narrower than HSE06's, which may itself be too narrow."]}, "run_times": {"relaxation_and_ground_state": ["r²SCAN+rVV10 single point, 2 runs (14 atoms, 48 k-points, spin-polarised): 6 to 10 s each on 4 vCPUs (Intel Xeon 6975P-C).", "r²SCAN+rVV10 relaxation, 5 runs (14 atoms): from 8 s (30 k-points, 8 steps) to 22 s (48 k-points, 15 steps) on 4 vCPUs, summing to 76 s.", "r²SCAN+rVV10 single point with band energies (14 atoms, 48 k-points, bands at 89 k-points): 7 s on 16 vCPUs (AMD EPYC).", "r²SCAN+rVV10 single point with band energies (14 atoms, 48 k-points, bands at 36 k-points): 11 s on 4 vCPUs (Intel Xeon 6975P-C).", "Together these used 8.7 vCPU-minutes."]}}